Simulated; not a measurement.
{"formula": "Hf4ZnGeC2", "space_group": "P-6m2", "property": "electric field gradients and quadrupole couplings", "method": {"name": "r²SCAN", "program": "dft", "known_error": "In our tests on 74 crystals, 83 quadrupole couplings of various elements lay typically 10% from the measured ones, and within 25% four times in five, though small ones can be far off."}, "notes": ["The gradients are for atoms at rest. Vzz is the tensor's principal value of largest size. A coupling is the size of eQVzz/h, for the isotope's tabulated quadrupole moment Q (Stone, IAEA, INDC(NDS)-0833, 2021). A site's number counts its element's sites in the structure's order.", "Spin–orbit coupling is left out, which can move the gradients at and beside Hf. In our tests it moved some heavy elements' by next to nothing, and Bi's in Bi₂Se₃ by over half."], "caution": "Some of these results are doubtful; see the notes after them.", "values": {"sites": {"Hf1": {"Vzz_1e21_V_per_m2": 4.04, "asymmetry": 0.0, "isotope": "177Hf", "quadrupole_coupling_size_MHz": 329, "highest_NQR_line_MHz": 70.6}, "Hf2": {"Vzz_1e21_V_per_m2": 10.9, "asymmetry": 0.0, "isotope": "177Hf", "quadrupole_coupling_size_MHz": 885, "highest_NQR_line_MHz": 190}, "Zn": {"Vzz_1e21_V_per_m2": -12.5, "asymmetry": 0.0, "Vzz_axis": "along c", "isotope": "67Zn", "quadrupole_coupling_size_MHz": 36.8, "highest_NQR_line_MHz": 11.0}, "Ge": {"Vzz_1e21_V_per_m2": -21.0, "asymmetry": 0.0, "isotope": "73Ge", "quadrupole_coupling_size_MHz": 99.7, "highest_NQR_line_MHz": 16.6}, "C": {"Vzz_1e21_V_per_m2": 0.16, "asymmetry": 0.0}}}, "structure": {"cell": {"a": 3.28, "c": 13.793}, "sites": [["Hf", "2g", 0, 0, 0.3454], ["Hf", "2h", "1/3", "2/3", 0.1638], ["Zn", "1a", 0, 0, 0], ["Ge", "1d", "1/3", "2/3", 0.5], ["C", "2i", "2/3", "1/3", 0.2547]], "relaxed_in": "r²SCAN", "starting_structure": "a calculated one from the Open Quantum Materials Database"}, "ground_state": {"method": "r²SCAN", "program": "dft", "energy_above_hull_meV_per_atom": 90, "magnetic_order": "none"}, "notes_on_the_results": {"notes": ["At Hf1, Hf2, Ge and C, a coarser mesh of k-points may change the gradient by up to a quarter, or by 0.04 × 10²¹ V/m² where it is small."]}, "run_times": {"this_property": ["r²SCAN single point with electric field gradients (8 atoms, 3,750 k-points): 30 s on 16 vCPUs (AMD EPYC).", "r²SCAN single point with electric field gradients (8 atoms, 1,805 k-points): 56 s on 4 vCPUs (AMD EPYC).", "Together these used 12 vCPU-minutes."]}}